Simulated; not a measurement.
{"formula": "LaPtSi3", "space_group": "I4mm", "property": "electric field gradients and quadrupole couplings", "method": {"name": "r²SCAN", "program": "dft", "known_error": "These runs use's own PAW data, which differ from the ground state's."}, "notes": ["The gradients are for atoms at rest. Vzz is the tensor's principal value of largest size. A coupling is the size of eQVzz/h, for the isotope's tabulated quadrupole moment Q (Stone, IAEA, INDC(NDS)-0833, 2021). A site's number counts its element's sites in the structure's order.", "Spin–orbit coupling is left out, which can move the gradients at and beside Pt. In our tests it moved some heavy elements' by next to nothing, and Bi's in Bi₂Se₃ by over half.", "We haven't compared a gradient at Pt with measurement, so the known error doesn't cover it."], "caution": "Some of these results are doubtful; see the notes after them.", "structure": {"cell": {"a": 4.357, "c": 9.681}, "sites": [["La", "2a", 0, 0, 0], ["Pt", "2a", 0, 0, 0.3495], ["Si", "2a", 0, 0, 0.6014], ["Si", "4b", 0, 0.5, 0.2383]], "relaxed_in": "r²SCAN", "starting_structure": "a calculated one from the Alexandria database"}, "values": {"sites": {"La": {"Vzz_1e21_V_per_m2": 2.82, "asymmetry": 0.0, "isotope": "139La", "quadrupole_coupling_size_MHz": 14.1, "highest_NQR_line_MHz": 3.01}, "Pt": {"Vzz_1e21_V_per_m2": -3.28, "asymmetry": 0.0, "Vzz_axis": "along c (towards a neighbouring Si)"}, "Si1": {"Vzz_1e21_V_per_m2": -2.07, "asymmetry": 0.0}, "Si2": {"Vzz_1e21_V_per_m2": 3.88, "asymmetry": 0.38}}}, "ground_state": {"method": "r²SCAN", "program": "dft", "energy_above_hull_meV_per_atom": 0, "magnetic_order": "none"}, "notes_on_the_results": {"notes": ["By Löwdin's projections in the DFT code, Pt's d orbitals hold 8.91 electrons, and dxy + dx²−y² − (dxz + dyz)/2 − dz² is −0.04, with z along the axis of Vzz. These counts move charge from anions to cations, so they compare only between sites with like neighbours, and to about 0.03 electron. A positive imbalance makes Vzz more positive, but uneven p orbitals, which aren't counted, often outweigh it.", "The gradient at Pt is what is left of large parts that cancel.", "At La, Si1 and Si2, a coarser mesh of k-points may change the gradient by up to a quarter, or by 0.04 × 10²¹ V/m² where it is small."]}, "run_times": {"this_property": ["r²SCAN single point with electric field gradients (5 atoms, 4,500 k-points): 81 s on 4 vCPUs (Intel Xeon).", "r²SCAN single point with electric field gradients on a coarser k-mesh as a check (5 atoms, 2,025 k-points): 15 s on 4 vCPUs (Intel Xeon).", "r²SCAN single point (5 atoms, 972 k-points): 14 s on 4 vCPUs (AMD EPYC).", "Together these used 7.3 vCPU-minutes."]}}